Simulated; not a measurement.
{"formula": "Cu2InAlTe4", "space_group": "I-4", "property": "large polarons", "method": {"name": "r²SCAN+rVV10, by Fröhlich's model and Feynman's solution of it, from the band masses, the Born charges and the vibrations at Γ, with the response to a field in r²SCAN", "program": "dft", "known_error": "In our tests on six simple semiconductors and halides, the electrons' coupling lay within 20% of the value that follows from measurements in five (listed by Devreese, arXiv:cond-mat/0004497) and was half of it in CuCl (whose measured phonon we took from memory), and holes, edges of d or f bands and compounds of Pb, Bi or Po weren't tested."}, "notes": ["Spin–orbit coupling is left out. Where an edge is made of the levels of In or Te, other than s levels, it can change that carrier's mass severalfold, and the other values change with the mass.", "Masses are in electron masses, at the polar phonons' energy from each band edge, and α is the Fröhlich coupling. The model leaves out short-range forces, which can trap a carrier whatever its α.", "Here k is in the reciprocal vectors of the cell that is given.", "The remaining notes are on the crystal's structure and ground state.", "r²SCAN+rVV10 puts Cu's and Ag's filled d levels too high, so such a compound's gap is typically 0.6 to 1.1 eV too narrow, and can close.", "With spin–orbit coupling a gap in r²SCAN+rVV10 is usually too narrow, so it needn't be nearer the real one than the gap without."], "caution": "Some of these results are doubtful; see the notes after them.", "structure": {"cell": {"a": 6.106, "c": 12.182}, "sites": [["Cu", "2a", 0, 0, 0], ["Cu", "2c", 0, 0.5, 0.25], ["In", "2b", 0, 0, 0.5], ["Al", "2d", 0, 0.5, 0.75], ["Te", "8g", 0.2286, 0.2372, 0.1303]], "relaxed_in": "r²SCAN+rVV10", "starting_structure": "a calculated one, made by putting other elements into a structure from the Materials Project or the Crystallography Open Database and relaxing it with the learned potential PET-OMat"}, "values": {"electron_frohlich_coupling": null, "electron_polaron_binding_meV": null, "electron_polaron_mass_m_e": null, "hole_frohlich_coupling": 0.272, "hole_polaron_binding_meV": 6.7, "hole_polaron_mass_m_e": 0.51, "mean_longitudinal_polar_phonon_meV": 24}, "ground_state": {"method": "r²SCAN+rVV10", "program": "dft", "energy_above_hull_meV_per_atom": 2, "magnetic_order": "none"}, "notes_on_the_results": {"notes": ["ε∞ is 9.87 and ε₀ is 11.7, and 1/ε∞ − 1/ε₀, as a mean over directions, is 0.0162. The longitudinal polar modes that screen most lie between 9 and 39 meV. One mean stands for them only roughly.", "Electrons, at Γ: the conductivity mass is 0.12, and α uses ⟨√m⟩² = 0.11. Summed over the polar modes, α is 0.13, and with a mean phonon of 24 meV the length √(ħ/2mω) is 37.1 Å. The polaron is bound by 3.2 meV, and its mass is 0.12. None of these numbers for the electrons counts as a value, since in r²SCAN+rVV10 another valley at the zone-boundary point k = (0.5, 0.5, 0), or a flat stretch of the band, lies within 0.05 eV of their edge, and the model leaves that out.", "Holes, at Γ: the conductivity mass is 0.48, and α uses ⟨√m⟩² = 0.48, over 3 bands. Summed over the polar modes, α is 0.27, and with a mean phonon of 24 meV the length √(ħ/2mω) is 18.1 Å. The polaron is bound by 6.7 meV, and its mass is 0.51. With the band's anisotropy, the coupling adds to the polaron's mass, to first order, as α = 0.30 would in a round band. By direction and band, the masses run from about 0.11 to 2.9 or more, so one mass stands for them only roughly.", "Each band within 0.12 eV of an edge is calculated out to 0.4 Å⁻¹ from it, and interpolated smoothly between the calculated directions. The conductivity mass is from the carriers' mean squared speed in those bands, by Boltzmann's weights. Their kT is set to two fifths of the phonons' energy, so that a parabolic band's current would be carried at that energy.", "For the coupling and the range of masses, a band is taken as a parabola in each direction, which understates α and the polaron's mass where it flattens further out. Where it doesn't reach the phonons' energy, the parabola is fitted where it comes nearest to that, and is rough. In the coupling, a split-off band counts by its Boltzmann factor at 300 K, or is left out if it's over 0.04 eV away and flat in some direction. A polaron's mass is the conductivity mass times the factor that Feynman's whole solution gives for the ellipsoid that best fits its band.", "With so narrow a calculated gap, ε∞ and a light band's mass can be far off, and the polarons' values with them."]}, "run_times": {"this_property": ["r²SCAN+rVV10 finite-difference Γ-point phonons with their ground state (8 atoms, 5×5×5 k-mesh): 82 s on 16 vCPUs (AMD EPYC).", "r²SCAN DFPT permittivity and Born charges with their ground state (8 atoms, 5×5×5 k-mesh, 7×7×7 k-mesh for the density and further k-points of its own for the field's response): 54 s on 16 vCPUs (AMD EPYC).", "r²SCAN+rVV10 single point with band energies, 5 runs (8 atoms, 5×5×5 k-mesh): from 9 s (bands at 8 k-points) to 48 s (bands at 169 k-points) on 4 vCPUs, summing to 99 s.", "Together these used 43 vCPU-minutes."]}}